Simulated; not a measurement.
{"formula": "Mg3RhPt2In3", "space_group": "P-62m", "property": "orbital make-up of the electronic states", "method": {"name": "r²SCAN, with Löwdin's projections of the states", "program": "our DFT code", "known_error": "In our tests on 61 crystals, our DFT code and VASP agreed within 0.05 eV on a centre and 1 point on a share nine times in ten, but another choice of orbitals often changes a share by 10 to 60% of itself, and typically moves a centre by 0.1 eV, or by 0.3 for an early metal's d and 0.7 for a metal's p."}, "notes": ["Our DFT code projects the states on free atoms' orbitals, made orthogonal by Löwdin's method, and our own script averages over energy, so counts and shares are approximate.", "A shell's centre is the mean energy of the middle 80% of its filled states, over all its element's atoms, and its marks are the means around their 10% and 90% points. Its count includes its share of the bonds, so a formally empty shell has one too.", "Energies are from the Fermi level, and states are counted down to −12 eV, or −17 for In 5s and In 5p. A shell may have gaps between its marks, so its centre is a mean and needn't be a level. Weight in a distant band can pull a mark far out, and the centre too.", "Densities of states are of both spins, and are converged to about 5%, except beside narrow peaks and in dips. Those at the Fermi level are averaged over about 0.1 eV, so beside a steep edge they take in its tail.", "The rest of the states lies in shells that aren't named, such as most elements' outer s, or in no orbital, as between the atoms. Most metals' empty p shells aren't projected on, so their neighbours' counts and shares take in part of that weight.", "These states are calculated without spin–orbit coupling, which would split In 5p and Pt 5d."], "values": {"filled_shells": {"Rh 4d": {"electrons_per_atom": 8.6, "centre_eV": -2.34, "lower_mark_eV": -4.0, "upper_mark_eV": -1.1}, "Pt 5d": {"electrons_per_atom": 9.3, "centre_eV": -3.09, "lower_mark_eV": -4.3, "upper_mark_eV": -1.8}, "In 5s": {"electrons_per_atom": 1.3, "centre_eV": -5.99, "lower_mark_eV": -8.3, "upper_mark_eV": -1.7}, "In 5p": {"electrons_per_atom": 2.5, "centre_eV": -3.26, "lower_mark_eV": -6.6, "upper_mark_eV": -0.5}}, "states_at_the_fermi_level_per_eV_per_atom": 0.36, "mean_states_per_eV_per_atom_in_ranges_from_the_fermi_level": {"−1.5 to 0 eV": 0.42, "−0.3 to 0 eV": 0.36, "0 to 0.3 eV": 0.35, "0 to 1.5 eV": 0.32}, "shares_at_the_fermi_level_percent": {"In 5p": 44, "Rh 4d": 18, "Pt 5d": 11, "In 5s": 9, "the rest": 18}, "states_at_the_fermi_level_per_eV_per_atom_of_its_element": {"Rh 4d": 0.58, "Pt 5d": 0.17, "In 5s": 0.099, "In 5p": 0.48}}, "structure": {"cell": {"a": 7.491, "c": 3.445}, "sites": [["Mg", "3f", 0.3921, 0, 0], ["Rh", "1a", 0, 0, 0], ["Pt", "2d", "1/3", "2/3", 0.5], ["In", "3g", 0.7252, 0, 0.5]], "relaxed_in": "r²SCAN", "starting_structure": "a calculated one from the Alexandria database"}, "ground_state": {"method": "r²SCAN", "program": "our DFT code", "energy_above_hull_meV_per_atom": 55, "magnetic_order": "none"}, "notes_on_the_results": {"notes": ["Within 1.5 eV of the Fermi level the density of states, per eV and atom and averaged over about 0.1 eV, is highest (0.60) at −0.75 eV. Within 1.5 eV of the Fermi level it is lowest (0.24) at +0.70 eV."]}, "run_times": {"this_property": ["Our DFT code, r²SCAN single point with density of states (9 atoms, 360 k-points, 1,900-point k-mesh for the density of states): 25 s on 16 vCPUs (AMD EPYC)."]}}